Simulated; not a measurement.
{"formula": "YPtAl11", "space_group": "C2/m", "property": "electric field gradients and quadrupole couplings", "method": {"name": "r²SCAN", "program": "dft", "known_error": "These runs use's own PAW data, which differ from the ground state's."}, "notes": ["The gradients are for atoms at rest. Vzz is the tensor's principal value of largest size. A coupling is the size of eQVzz/h, for the isotope's tabulated quadrupole moment Q (Stone, IAEA, INDC(NDS)-0833, 2021). A site's number counts its element's sites in the structure's order.", "Spin–orbit coupling is left out, which can move the gradients at and beside Pt. In our tests it moved some heavy elements' by next to nothing, and Bi's in Bi₂Se₃ by over half.", "We haven't compared a gradient at Pt with measurement, so the known error doesn't cover it."], "caution": "Some of these results are doubtful; see the notes after them.", "values": {"sites": {"Y": {"Vzz_1e21_V_per_m2": 2.37, "asymmetry": 0.95}, "Pt": {"Vzz_1e21_V_per_m2": 4.4, "asymmetry": 0.81, "Vzz_axis": "at 60° to its shortest bond (to Al)"}, "Al1": {"Vzz_1e21_V_per_m2": 1.44, "asymmetry": 0.77, "isotope": "27Al", "quadrupole_coupling_size_MHz": 5.09, "highest_NQR_line_MHz": 1.4}, "Al2": {"Vzz_1e21_V_per_m2": -1.13, "asymmetry": 0.88, "isotope": "27Al", "quadrupole_coupling_size_MHz": 4.02, "highest_NQR_line_MHz": 1.08}, "Al3": {"Vzz_1e21_V_per_m2": 1.72, "asymmetry": 0.29, "isotope": "27Al", "quadrupole_coupling_size_MHz": 6.11, "highest_NQR_line_MHz": 1.8}, "Al4": {"Vzz_1e21_V_per_m2": 1.23, "asymmetry": 0.8, "isotope": "27Al", "quadrupole_coupling_size_MHz": 4.37, "highest_NQR_line_MHz": 1.19}}}, "structure": {"cell": {"a": 5.174, "b": 12.655, "c": 7.127, "beta": 109.95}, "sites": [["Y", "2a", 0, 0, 0], ["Pt", "2d", 0, 0.5, 0.5], ["Al", "2c", 0, 0, 0.5], ["Al", "4e", 0.25, 0.25, 0], ["Al", "8j", 0.108, 0.3915, 0.2221], ["Al", "8j", 0.172, 0.1764, 0.3552]], "relaxed_in": "r²SCAN", "starting_structure": "a guess, made by putting other elements into a known structure and scaling its cell"}, "ground_state": {"method": "r²SCAN", "program": "dft", "energy_above_hull_meV_per_atom": 109, "magnetic_order": "none"}, "notes_on_the_results": {"notes": ["At Pt, a coarser mesh of k-points changes the gradient by 16%.", "By Löwdin's projections in the DFT code, Pt's d orbitals hold 9.00 electrons, and dxy + dx²−y² − (dxz + dyz)/2 − dz² is −0.07, with z along the axis of Vzz. These counts move charge from anions to cations, so they compare only between sites with like neighbours, and to about 0.03 electron. A positive imbalance makes Vzz more positive, but uneven p orbitals, which aren't counted, often outweigh it.", "The gradient at Pt is what is left of large parts that cancel.", "At Y, Al1, Al2, Al3 and Al4, a coarser mesh of k-points may change the gradient by up to a quarter, or by 0.04 × 10²¹ V/m² where it is small.", "Where the asymmetry is near 1, Vzz's sign and axis say little."]}, "run_times": {"this_property": ["r²SCAN single point with electric field gradients (13 atoms, 900 k-points): 56 s on 4 vCPUs (Intel Xeon).", "r²SCAN single point with electric field gradients on a coarser k-mesh as a check (13 atoms, 450 k-points): 58 s on 4 vCPUs (Intel Xeon).", "r²SCAN single point (13 atoms, 450 k-points): 13 s on 16 vCPUs (AMD EPYC).", "Together these used 11 vCPU-minutes."]}}